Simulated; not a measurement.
{"formula": "C22H36N6NiO2S4", "space_group": "P-1", "property": "electric field gradients and quadrupole couplings", "method": {"name": "r²SCAN+rVV10", "program": "our DFT code", "known_error": "In our tests on 74 crystals, 83 quadrupole couplings of various elements lay typically 10% from the measured ones, and within 25% four times in five, though small ones can be far off."}, "notes": ["The gradients are for atoms at rest. Vzz is the tensor's principal value of largest size. A coupling is the size of eQVzz/h, for the isotope's tabulated quadrupole moment Q (Stone, IAEA, INDC(NDS)-0833, 2021). A site's number counts its element's sites in the structure's order.", "The gradient at Ni is less sure than the known error says. In our repeats of gradients over 0.3 × 10²¹ V/m² that passed our other checks, our DFT code's and VASP's sizes differed by over a quarter at 17 of 48 sites of Ni and 12 of 44 of Ir, against 4% of all others.", "Our tests had no ²H, and no ¹⁴N in a molecule. Where water or a CH₃, NH₃ or NH₄ group turns, a measured coupling is an average, and can be far smaller."], "caution": "Some of these results are doubtful; see the notes after them.", "structure": {"cell": {"a": 8.043, "b": 9.01, "c": 10.463, "alpha": 75.1, "beta": 64.55, "gamma": 88.66}, "sites": [["N", "2i", 0.3163, 0.6226, 0.5462], ["N", "2i", 0.4251, 0.082, 0.244], ["N", "2i", 0.4638, 0.7743, 0.0458], ["H", "2i", -0.0191, 0.229, 0.52], ["H", "2i", 0.0298, 0.2243, 0.2682], ["H", "2i", 0.0981, 0.4709, 0.5821], ["H", "2i", 0.052, 0.0427, 0.3669], ["H", "2i", 0.1019, 0.2763, 0.0454], ["H", "2i", 0.1077, 0.4919, 0.7432], ["H", "2i", 0.1581, 0.5639, 0.9648], ["H", "2i", 0.1817, 0.3515, 0.3859], ["H", "2i", 0.2147, 0.4976, 0.1142], ["H", "2i", 0.2017, 0.1666, 0.4856], ["H", "2i", 0.2634, 0.38, 0.6372], ["H", "2i", 0.2928, 0.3311, 0.8741], ["H", "2i", 0.2764, 0.7314, 0.7107], ["H", "2i", 0.4768, 0.8034, 0.5434], ["H", "2i", 0.3921, 0.5538, 0.9323], ["H", "2i", 0.4158, 0.7119, 0.1576], ["H", "2i", 0.4629, 0.7837, 0.3511], ["H", "2i", 0.4715, 0.6224, 0.6642], ["Ni", "1a", 0, 0, 0], ["C", "2i", 0.1159, 0.1619, 0.3166], ["C", "2i", 0.1203, 0.2318, 0.4337], ["C", "2i", 0.1897, 0.4833, 0.6316], ["C", "2i", 0.244, 0.3309, 0.9891], ["C", "2i", 0.2521, 0.4961, 1.001], ["C", "2i", 0.306, 0.1602, 0.1986], ["C", "2i", 0.3405, 0.8506, 0.0058], ["C", "2i", 0.3893, 0.6989, 0.6207], ["C", "2i", 0.3599, 0.2345, 0.0511], ["C", "2i", 0.3714, 0.6753, 0.402], ["C", "2i", 0.4037, 0.924, 0.853], ["O", "2i", 0.3264, 0.6102, 0.3284], ["S", "2i", 0.1195, 0.8558, 0.1306], ["S", "2i", 0.2459, 0.0187, 0.7977]], "relaxed_in": "r²SCAN+rVV10", "starting_structure": "a measured one from the Crystallography Open Database"}, "values": {"sites": {"N1": {"Vzz_1e21_V_per_m2": -7.39, "asymmetry": 0.13, "Vzz_axis": "at 88° to its shortest bond (to C)", "isotope": "14N", "quadrupole_coupling_size_MHz": 3.65, "highest_NQR_line_MHz": 2.86}, "N2": {"Vzz_1e21_V_per_m2": -9.62, "asymmetry": 0.19, "Vzz_axis": "at 59° to its shortest bond (to C)", "isotope": "14N", "quadrupole_coupling_size_MHz": 4.75, "highest_NQR_line_MHz": 3.79}, "N3": {"Vzz_1e21_V_per_m2": 2.96, "asymmetry": 0.33, "Vzz_axis": "at 89° to the line to its nearest atom, an H", "isotope": "14N", "quadrupole_coupling_size_MHz": 1.46, "highest_NQR_line_MHz": 1.22}, "H1": {"Vzz_1e21_V_per_m2": 2.81, "asymmetry": 0.02, "isotope": "2H", "quadrupole_coupling_size_MHz": 0.194, "highest_NQR_line_MHz": 0.146}, "H2": {"Vzz_1e21_V_per_m2": 2.82, "asymmetry": 0.04, "isotope": "2H", "quadrupole_coupling_size_MHz": 0.195, "highest_NQR_line_MHz": 0.148}, "H3": {"Vzz_1e21_V_per_m2": 2.77, "asymmetry": 0.06, "isotope": "2H", "quadrupole_coupling_size_MHz": 0.191, "highest_NQR_line_MHz": 0.146}, "H4": {"Vzz_1e21_V_per_m2": 2.73, "asymmetry": 0.02, "isotope": "2H", "quadrupole_coupling_size_MHz": 0.189, "highest_NQR_line_MHz": 0.142}, "H5": {"Vzz_1e21_V_per_m2": 2.7, "asymmetry": 0.03, "isotope": "2H", "quadrupole_coupling_size_MHz": 0.187, "highest_NQR_line_MHz": 0.142}, "H6": {"Vzz_1e21_V_per_m2": 2.79, "asymmetry": 0.07, "isotope": "2H", "quadrupole_coupling_size_MHz": 0.193, "highest_NQR_line_MHz": 0.148}, "H7": {"Vzz_1e21_V_per_m2": 2.81, "asymmetry": 0.02, "isotope": "2H", "quadrupole_coupling_size_MHz": 0.194, "highest_NQR_line_MHz": 0.147}, "H8": {"Vzz_1e21_V_per_m2": 2.71, "asymmetry": 0.03, "isotope": "2H", "quadrupole_coupling_size_MHz": 0.187, "highest_NQR_line_MHz": 0.142}, "H9": {"Vzz_1e21_V_per_m2": 2.76, "asymmetry": 0.02, "isotope": "2H", "quadrupole_coupling_size_MHz": 0.191, "highest_NQR_line_MHz": 0.144}, "H10": {"Vzz_1e21_V_per_m2": 2.79, "asymmetry": 0.02, "isotope": "2H", "quadrupole_coupling_size_MHz": 0.193, "highest_NQR_line_MHz": 0.145}, "H11": {"Vzz_1e21_V_per_m2": 2.71, "asymmetry": 0.06, "isotope": "2H", "quadrupole_coupling_size_MHz": 0.187, "highest_NQR_line_MHz": 0.144}, "H12": {"Vzz_1e21_V_per_m2": 2.74, "asymmetry": 0.05, "isotope": "2H", "quadrupole_coupling_size_MHz": 0.189, "highest_NQR_line_MHz": 0.144}, "H13": {"Vzz_1e21_V_per_m2": 2.72, "asymmetry": 0.08, "isotope": "2H", "quadrupole_coupling_size_MHz": 0.188, "highest_NQR_line_MHz": 0.145}, "H14": {"Vzz_1e21_V_per_m2": 2.73, "asymmetry": 0.08, "isotope": "2H", "quadrupole_coupling_size_MHz": 0.188, "highest_NQR_line_MHz": 0.145}, "H15": {"Vzz_1e21_V_per_m2": 2.78, "asymmetry": 0.03, "isotope": "2H", "quadrupole_coupling_size_MHz": 0.192, "highest_NQR_line_MHz": 0.145}, "H16": {"Vzz_1e21_V_per_m2": 1.91, "asymmetry": 0.19, "isotope": "2H", "quadrupole_coupling_size_MHz": 0.132, "highest_NQR_line_MHz": 0.105}, "H17": {"Vzz_1e21_V_per_m2": 2.46, "asymmetry": 0.11, "isotope": "2H", "quadrupole_coupling_size_MHz": 0.17, "highest_NQR_line_MHz": 0.132}, "H18": {"Vzz_1e21_V_per_m2": 2.68, "asymmetry": 0.07, "isotope": "2H", "quadrupole_coupling_size_MHz": 0.185, "highest_NQR_line_MHz": 0.142}, "Ni": {"Vzz_1e21_V_per_m2": -16.0, "asymmetry": 0.27, "isotope": "61Ni", "quadrupole_coupling_size_MHz": 62.8, "highest_NQR_line_MHz": 31.7}, "C1": {"Vzz_1e21_V_per_m2": 0.79, "asymmetry": 0.85}, "C2": {"Vzz_1e21_V_per_m2": 0.95, "asymmetry": 0.18}, "C3": {"Vzz_1e21_V_per_m2": 3.2, "asymmetry": 0.2}, "C4": {"Vzz_1e21_V_per_m2": 1.02, "asymmetry": 0.97}, "C5": {"Vzz_1e21_V_per_m2": 0.77, "asymmetry": 0.07}, "C6": {"Vzz_1e21_V_per_m2": 2.13, "asymmetry": 0.95}, "C7": {"Vzz_1e21_V_per_m2": -1.94, "asymmetry": 0.75}, "C8": {"Vzz_1e21_V_per_m2": 3.36, "asymmetry": 0.08}, "C9": {"Vzz_1e21_V_per_m2": -2.57, "asymmetry": 0.21}, "C10": {"Vzz_1e21_V_per_m2": 3.55, "asymmetry": 0.62}, "C11": {"Vzz_1e21_V_per_m2": 1.75, "asymmetry": 0.26}, "O": {"Vzz_1e21_V_per_m2": -12.5, "asymmetry": 0.53, "isotope": "17O", "quadrupole_coupling_size_MHz": 7.77, "highest_NQR_line_MHz": 2.22}, "S1": {"Vzz_1e21_V_per_m2": 17.5, "asymmetry": 0.14, "isotope": "33S", "quadrupole_coupling_size_MHz": 29.4, "highest_NQR_line_MHz": 14.7}, "S2": {"Vzz_1e21_V_per_m2": 17.0, "asymmetry": 0.26, "isotope": "33S", "quadrupole_coupling_size_MHz": 28.5, "highest_NQR_line_MHz": 14.4}}}, "ground_state": {"method": "r²SCAN+rVV10", "program": "our DFT code", "energy_above_hull_meV_per_atom": 136, "magnetic_order": "none"}, "notes_on_the_results": {"notes": ["By Löwdin's projections, N1's p orbital along the axis of Vzz holds 1.54 electrons, and the two across it 1.18 each on average; N2's p orbital along the axis of Vzz holds 1.62 electrons, and the two across it 1.14 each on average; N3's p orbital along the axis of Vzz holds 1.18 electrons, and the two across it 1.38 each on average. These counts move charge from anions to cations, so they compare only between sites with like neighbours, and to about 0.03 electron. In our tests such counts followed large changes of a gradient, but not always those of about 10%.", "Where the asymmetry is near 1, Vzz's sign and axis say little.", "The remaining notes are on the crystal's structure and ground state.", "The crystal's relaxation moved far from the starting structure.", "Its volume ends 6% smaller than in the measured structure from which it began. The calculation leaves out thermal and zero-point expansion.", "In our tests on crystals of molecules, so narrow a gap in r²SCAN+rVV10 was typically 40 to 50% narrower than HSE06's."]}, "run_times": {"this_property": ["Our DFT code, r²SCAN+rVV10 single point with electric field gradients (71 atoms, 64 k-points): 25 s on 16 vCPUs (AMD EPYC).", "Our DFT code, r²SCAN+rVV10 single point (71 atoms, 64 k-points): 36 s on 16 vCPUs (AMD EPYC).", "Together these used 16 vCPU-minutes."]}}